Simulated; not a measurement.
{"formula": "ZnAu2F8", "space_group": "P2_1/c", "property": "point defect", "of": {"defect": "In on Zn's site"}, "method": {"name": "DD-RSH-CAM supercell at one k-point, with the atoms held where r²SCAN left them after a search in PBEsol, and corrected for its size", "program": "VASP 6.6.1, with our DFT code for the band gap and the permittivities, and pydefect 0.10.1 for the correction", "known_error": "Seventeen donors' levels were 0.19 eV from measured ones on average, but the six deeper than 0.1 eV were 0.4 off and the worst 1.7."}, "notes": ["Charges from +1 to −1 were calculated, in a supercell of 88 atoms whose images lie 11.0 Å apart. There, at one mean-value k-point, away from Γ, VASP relaxed 13 defect structures with PBEsol, and then, with r²SCAN, the best at each charge that the defect held. A relaxation stops, often at its first step in the second functional, once it is predicted to gain under 4 meV more in the first or 8 meV in the second, and that gain is counted. One that runs out of steps may have up to 50 meV left. The size correction (after Kumagai and Oba) uses a static permittivity of 4.1 to 6.7 by axis.", "Each charge's spin was chosen at a k-point that splits degenerate levels, and in PBEsol unless another came close there, so a higher one may be the true one. Only the nearest neighbours are listed, so longer bonds may be left out.", "The remaining notes are on the crystal's structure and ground state.", "In our tests on compounds of Rh, Ir, Pd, Pt or Au with oxygen or a halogen, the gap in r²SCAN was typically 30 to 50% narrower than HSE06's, which may itself be too wide."], "caution": "Some of these results are doubtful; see the notes after them.", "structure": {"cell": {"a": 5.517, "b": 5.509, "c": 10.777, "beta": 109.73}, "sites": [["Zn", "2a", 0, 0, 0], ["Au", "4e", 0.3673, 0.2057, 0.3367], ["F", "4e", 0.0674, 0.1004, 0.1914], ["F", "4e", 0.1657, 0.2052, 0.4561], ["F", "4e", 0.329, 0.6902, 0.5199], ["F", "4e", 0.4357, 0.7006, 0.2783]], "relaxed_in": "r²SCAN", "starting_structure": "a measured one from the Crystallography Open Database"}, "values": {"host_band_gap_eV": 7.12, "stable_charges": [1, 0, -1], "transition_levels": [{"charges": "+1/0", "above_valence_band_eV": 4.26, "below_conduction_band_eV": 2.86}, {"charges": "0/-1", "above_valence_band_eV": 6.53, "below_conduction_band_eV": 0.59}]}, "ground_state": {"method": "r²SCAN", "program": "our DFT code", "energy_above_hull_meV_per_atom": 0, "magnetic_order": "none"}, "notes_on_the_results": {"notes": ["VASP then ran DD-RSH-CAM on three of the defect's structures and on the perfect cell, with the atoms held. Those are the states that were stable in r²SCAN or might become so, and the hybrid hasn't tested any other charge. The valence-band top is the perfect cell's highest level, moved by r²SCAN's step from its k-point to the true top, and the gap of 7.1 eV is DD-RSH-CAM's by our DFT code. These values leave out spin–orbit coupling, which narrows the ground state's gap by 0.09 eV. DD-RSH-CAM's share of exact exchange falls from 100% at short range to 35% at long range, which is the inverse of the crystal's electronic permittivity, and is half way between at 0.4 Å. Where a band edge is made of d levels whose shell isn't full, DD-RSH-CAM's gap can be far too wide: by 1 to 3 eV in the monoxides from MnO to NiO (Liu et al., 2020, J. Phys.: Condens. Matter 32, 015502). In our tests it is 0.7 eV too wide in TiO₂, whose shell is empty, and in LiCoO₂, whose cobalt has no moment, it is 6.5 eV where HSE06 gives 4.2.", "As the Fermi level rises through the gap, the defect's charge goes from +1 to 0, then −1. (+1/0) lies 4.26 eV above the valence-band top and 2.86 eV below the conduction-band bottom. (0/−1) lies 6.53 eV above the valence-band top and 0.59 eV below the conduction-band bottom.", "Counting from the valence-band top, the study from r²SCAN's energies, in HSE06's gap of 3.9 eV, has (+1/0) at 2.46 eV. That puts (+1/0) 1.46 eV below HSE06's conduction-band bottom.", "At a charge of +1, it has 7 F at 2.09 to 2.38 Å, where Zn had 6 F at 2.00 to 2.04 Å, and lies 0.3 Å off the site, and one F atom has moved 0.8 Å towards the defect's site. At a charge of 0, with one unpaired electron and 70% of the atoms' spin on one Au, it has 7 F at 2.07 to 2.19 Å, where Zn had 6 F at 2.00 to 2.04 Å, and lies 0.3 Å off the site, and one F atom has moved 0.9 Å towards the defect's site. At a charge of −1, with two unpaired electrons and 68% of the atoms' spin on two Au, it has 7 F at 2.10 to 2.20 Å, where Zn had 6 F at 2.00 to 2.04 Å, and lies 0.3 Å off the site, and one F atom has moved 0.9 Å towards the defect's site.", "At a charge of −1, DD-RSH-CAM leaves a force of 3.5 eV/Å, net of any in the perfect cell, on an atom, so that state might gain up to some tenths of an eV by relaxing.", "At a charge of −1 the extra electrons spread widely from each of the search's usual starting structures that settled in PBEsol, whose conduction band lies too low. So four distorted starting structures were relaxed again at a k-point where that band lies 0.12 eV higher. None gave a settled structure with those electrons localised in the gap. A DX centre isn't ruled out.", "In the study in r²SCAN, the last electron at a charge of −1 is bound hardly more deeply, if at all, than one that traps itself in the perfect crystal, which gains 0.80 eV with its self-interaction avoided. So it may belong or pass to the host, and that charge may not be stable.", "The remaining notes are on the crystal's structure and ground state.", "Learned potentials relaxed some other structures of this formula and put them higher, and DFT didn't calculate them, so one may still be lower."]}, "run_times": {"this_property": ["Our DFT code, r²SCAN DFPT permittivity and Born charges with their ground state (22 atoms, 48 k-points, further k-points of its own for the field's response): 40 s on 16 vCPUs (AMD EPYC).", "Our DFT code, RPA@r²SCAN dielectric matrix at one q-point with its ground state (22 atoms, 2 k-points, 1,286 empty bands, 150 eV screening cutoff): 33 s on 16 vCPUs (AMD EPYC).", "Our DFT code, DD-RSH-CAM single point (22 atoms, 32 k-points): 1.8 min on 16 vCPUs (AMD EPYC).", "Our DFT code, DD-RSH-CAM's screened stand-in single point with band energies (22 atoms, 32 k-points, bands at 1 k-point): 2.1 min on 16 vCPUs (AMD EPYC).", "Our DFT code, r²SCAN single point (22 atoms, 36 k-points): 16 s on 4 vCPUs (AMD EPYC).", "Our DFT code, HSE06 single point with band energies (22 atoms, 32 k-points, bands at 1 k-point): 2.0 min on 16 vCPUs (AMD EPYC).", "Our DFT code, r²SCAN single point with band energies (22 atoms, 72 k-points, bands at 4 k-points): 27 s on 4 vCPUs (AMD EPYC).", "Our DFT code, r²SCAN DFPT Γ-point phonons, permittivity and Born charges with their ground state (22 atoms, 48 k-points, further k-points of its own for the field's response): 1.8 min on 16 vCPUs (AMD EPYC).", "pydefect, finite-size charge corrections, 14 runs: 2 to 4 s each on 4 vCPUs, summing to 39 s.", "Its runs, timed or not, include those on the perfect crystal, and the semilocal search for the defect's structures."]}}